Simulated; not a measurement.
{"formula": "CuCrAsO6", "space_group": "P4_2nm", "property": "magnetic ordering temperature, exchange couplings and magnons", "method": {"name": "r²SCAN+U (U = 3 eV on Cu and 1 eV on Cr) fit to collinear orders' energies, with a classical Monte Carlo", "program": "The DFT code and UppASD 6.0.2", "known_error": "On oxides and fluorides with a U it was mostly too low, and came within a quarter of the measured ordering temperature for 7 of 9 in our first test but only 1 of 11 in a second, where it gave 0.1 to 2 times the measured one, and it was far too high for a ferromagnetic iodide."}, "notes": ["The couplings are from the energies of collinear orders, with the relaxed crystal held. 25 runs were made, in cells of up to 36 atoms. The k-meshes have 50 to 100 points.", "Without a U, this fit gave KCuF₃ five times its measured temperature, so with spins on Cu its temperatures may be far too high.", "The Curie–Weiss temperature is much rougher than an ordering temperature, and can have the wrong sign where couplings compete.", "A coupling's neighbours are the number of such pairs that an atom of its first site has, on average.", "With the same couplings, quantum spins S would have mean-field and Curie–Weiss temperatures (S + 1)/S times as large as these classical ones.", "With a U the couplings and magnons may still be too strong. Classical spins order too low, which can hide that in the temperature.", "The remaining notes are on the crystal's structure and ground state.", "In our tests on ten oxides and oxychlorides of divalent Cu, the gap in r²SCAN with a U missed measured ones by 0.4 eV on average, and was from 1.0 too narrow to 0.4 too wide.", "r²SCAN+U can choose the wrong magnetic order, or give one to a crystal that really has none."], "structure": {"cell": {"a": 4.401, "c": 8.712}, "sites": [["Cu", "2a", 0, 0, 0], ["Cr", "2a", 0, 0, 0.3314], ["As", "2a", 0, 0, 0.6648], ["O", "4c", 0.1877, 0.1877, 0.5038], ["O", "4c", 0.1971, 0.1971, 0.8228], ["O", "4c", 0.2068, 0.2068, 0.1708]], "relaxed_in": "r²SCAN+U (U = 3 eV on Cu and 1 eV on Cr)", "starting_structure": "a calculated one from the Alexandria database"}, "values": {"curie_temperature_K": 179, "mean_field_temperature_K": 367, "curie_weiss_temperature_K": -525, "model_keeps_the_order": true, "magnon_bandwidth_meV": null, "mean_spins_with_what_they_induce_μB": {"Cu": 2.0, "Cr": 2.0}, "chief_couplings": [{"pair": "Cu–Cr", "distance_Å": 2.89, "neighbours": 1, "spins": "opposed", "J_meV": -27.0}, {"pair": "Cu–Cr", "distance_Å": 3.44, "neighbours": 2, "spins": "opposed", "J_meV": -33.2}, {"pair": "Cu–Cr", "distance_Å": 3.44, "neighbours": 2, "spins": "opposed", "J_meV": -8.8}, {"pair": "Cu–Cr", "distance_Å": 5.26, "neighbours": 4, "spins": "opposed", "J_meV": -0.47}, {"pair": "Cu–Cr", "distance_Å": 6.86, "neighbours": 2, "spins": "opposed", "J_meV": -0.7}, {"pair": "Cu–Cu", "distance_Å": 4.4, "neighbours": 4, "spins": "parallel", "J_meV": -0.6}, {"pair": "Cu–Cu", "distance_Å": 5.35, "neighbours": 4, "spins": "parallel", "J_meV": 1.3}, {"pair": "Cu–Cu", "distance_Å": 5.35, "neighbours": 4, "spins": "parallel", "J_meV": 0.5}, {"pair": "Cu–Cu", "distance_Å": 6.22, "neighbours": 2, "spins": "parallel", "J_meV": -24.3}, {"pair": "Cr–Cr", "distance_Å": 4.4, "neighbours": 4, "spins": "parallel", "J_meV": -1.0}, {"pair": "Cr–Cr", "distance_Å": 5.35, "neighbours": 8, "spins": "parallel", "J_meV": 0.6}]}, "ground_state": {"method": "r²SCAN+U", "program": "dft", "energy_above_hull_meV_per_atom": 96, "magnetic_order": "ferrimagnetic"}, "notes_on_the_results": {"notes": ["They are fitted to E = −Σ J e·e over pairs of unit vectors, so a positive J favours parallel spins. There are 15 couplings, out to 7.3 Å, which take in those of longer bonds. Of the couplings, 3 are too small to tell from none, and taken as none. The fit has no separate term for 5 bonds within that reach, the shortest at 6.22 Å, so their couplings are either missing or taken in by others. The fit misses the energies by 0.35 meV per spin, where those energies span 110 meV per spin.", "All of one atom's couplings add up to: Cu +70.9, Cr +115 meV. In such a sum each counts as positive where it favours this order. In the model, parallel spins lie 114 meV per spin above this order, with the structure held.", "Cooled in UppASD, the model ends in a spiral or canted state, 0.06 meV per spin below this order. That gain is only 0.1% of the cooled state's energy. In that state the Cu–Cr pairs at 3.44 Å that are opposed in this order have a mean cosine of −0.96, and the Cu–Cu pairs at 6.22 Å that are parallel in this order have a mean cosine of +0.79. That is so near to this order that it counts as the same.", "Since this order isn't stable in the model, it has no magnons."]}, "run_times": {"this_property": ["r²SCAN+U single point, 6 runs (spin-polarised): from 29 s (18 atoms, 100 k-points) to 77 s (36 atoms, 50 k-points) on 4 vCPUs (AMD EPYC), summing to 4.3 min.", "r²SCAN+U single point, 19 runs (36 atoms, spin-polarised): from 18 s (75 k-points) to 65 s (60 k-points) on 16 vCPUs (AMD EPYC), summing to 9.5 min.", "UppASD, classical Heisenberg Monte Carlo temperature scan with the model's ground state (4 spins and 48 couplings per cell, supercells of some thousands of spins): 45 s on 16 vCPUs (AMD EPYC).", "Together these used 3.0 vCPU-hours."]}}